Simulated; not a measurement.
{"formula": "SrIn2O4", "space_group": "Pnma", "property": "point defect", "of": {"defect": "Sn on In's site", "site": ["In", "4c", 0.0812, 0.25, 0.8939]}, "method": {"name": "DD-RSH-CAM supercell at one k-point, with the atoms relaxed from where r²SCAN left them after a search in PBEsol, and corrected for its size, with r²SCAN's changes of energy in a larger supercell of 168 atoms", "program": "VASP 6.6.1, with our DFT code for the band gap and the permittivities, and pydefect 0.10.1 for the correction", "known_error": "Seventeen donors' levels were 0.19 eV from measured ones on average, but the six deeper than 0.1 eV were 0.4 off and the worst 1.7; those tests had no larger supercell and no relaxation in the hybrid."}, "notes": ["Only the nearest neighbours are listed, so longer bonds may be left out. An element's sites are numbered in the order in which the structure lists them.", "The remaining notes are on the crystal's structure and ground state.", "The gap in r²SCAN is typically 20 to 30% too narrow, by our tests."], "caution": "Some of these results are doubtful; see the notes after them.", "structure": {"cell": {"a": 9.85, "b": 3.276, "c": 11.531}, "sites": [["Sr", "4c", 0.2442, 0.25, 0.1526], ["In", "4c", 0.0695, 0.25, 0.3887], ["In", "4c", 0.0812, 0.25, 0.8939], ["O", "4c", 0.0805, 0.25, 0.5745], ["O", "4c", 0.2933, 0.25, 0.8334], ["O", "4c", 0.3792, 0.25, 0.5211], ["O", "4c", 0.4773, 0.25, 0.2828]], "relaxed_in": "r²SCAN", "starting_structure": "a measured one from the Crystallography Open Database"}, "values": {"host_band_gap_eV": 4.59, "stable_charges": [1, 0], "further_charges_may_be_stable": true, "transition_levels": [{"charges": "+1/0", "above_valence_band_eV": 4.57, "below_conduction_band_eV": 0.02, "kind": "shallow donor"}]}, "ground_state": {"method": "r²SCAN", "program": "our DFT code", "energy_above_hull_meV_per_atom": 0, "magnetic_order": "none"}, "notes_on_the_results": {"notes": ["Charges from +1 to −1 were calculated, in a supercell of 84 atoms whose images lie 9.8 Å apart. There, at one mean-value k-point, away from Γ, VASP relaxed 33 defect structures with PBEsol, and then, with r²SCAN, the best at each charge that the defect held. A relaxation stops, often at its first step in the second functional, once it is predicted to gain under 4 meV more in the first or 8 meV in the second, and that gain is counted. One that runs out of steps may have up to 50 meV left. The size correction (after Kumagai and Oba) uses a static permittivity of 12.5 to 14.5 by axis. Each of two sites of In had its own search through the charges. The numbers here are for the site In2, on which the defect costs least in r²SCAN, to within 0.05 eV, at a charge of +1.", "VASP then relaxed the perfect cell and two of the defect's structures in DD-RSH-CAM, on the same lattice. The perfect cell's atoms moved by up to 0.03 Å, which gained 0.12 eV, and the defect's structures were given the same moves beforehand. The valence-band top is the perfect cell's highest level, moved by r²SCAN's step from its k-point to the true top. The gap of 4.59 eV is DD-RSH-CAM's by our DFT code on r²SCAN's structure, plus the 0.03 eV by which relaxing widened it at the cell's k-point. DD-RSH-CAM's share of exact exchange falls from 100% at short range to 24% at long range, which is the inverse of the crystal's electronic permittivity, and is half way between at 0.3 Å.", "With r²SCAN, VASP also relaxed the states that are stable or nearly so in a larger supercell, of 168 atoms whose images lie 13.9 Å apart, and corrected them likewise. That changed their energies by 0.00 eV at +1. DD-RSH-CAM wasn't run in that cell, and its energies at those charges are given the same changes.", "As the Fermi level rises through the gap, the defect's charge goes from +1 to 0. (+1/0) is shallow: no deeper state of its electron was found, and a hydrogen-like model with a calculated band mass of 0.27 free-electron masses binds it by roughly 0.021 eV. No negative state was found to be stable in the gap.", "Counting from the valence-band top, the study from r²SCAN's energies, in HSE06's gap of 3.5 eV, has (+1/0) shallow, about 0.021 eV from the conduction-band bottom by a hydrogen-like model.", "At a charge of +1, it has 6 O at 2.07 to 2.12 Å, where In had 6 O at 2.15 to 2.23 Å.", "In DD-RSH-CAM some of the charge is in a band at a charge of 0, so that state is left out.", "The defect's own relaxation in DD-RSH-CAM gained 0.01 eV at +1.", "At a charge of −1 the extra electrons spread widely from each of the search's usual starting structures that settled in PBEsol, whose conduction band lies too low. So four distorted starting structures were relaxed again at a k-point where that band lies 1.25 eV higher. None gave a settled structure with those electrons localised in the gap. A DX centre isn't ruled out.", "The levels on the other site are only for information, and are from r²SCAN's energies in the first supercell, counted from HSE06's valence-band top. On In1 it costs 0.21 eV more in mid-gap, and has (+1/0) shallow, about 0.021 eV from the conduction-band bottom by a hydrogen-like model.", "These further numbers aren't settled. A state at a charge of 0 isn't counted, since some of the charge is in a band. If it is counted, then by DD-RSH-CAM's own states, at +1 and 0, (+1/0) lies 0.17 eV inside the conduction band. The energy of so spread an electron depends on the cell. At its one k-point, the perfect crystal's lowest empty level lies 0.79 eV above the conduction-band bottom, and the electron gains up to 0.41 eV by exchange with itself.", "A shallow level's depth isn't the hybrid's own, since the model takes its mass and permittivity from the study in r²SCAN. In our tests on nine oxides of Zn, Cd or main-group metals, DD-RSH-CAM's gap was always wider than the measured one, by 0.7 eV on average. So this gap may be too wide, and levels may lie nearer one edge or both than is given."]}, "run_times": {"this_property": ["Our DFT code, r²SCAN DFPT permittivity and Born charges with their ground state (28 atoms, 48 k-points, further k-points of its own for the field's response): 88 s on 16 vCPUs (AMD EPYC).", "Our DFT code, RPA@r²SCAN dielectric matrix at one q-point with its ground state (28 atoms, 3 k-points, 1,552 empty bands, 150 eV screening cutoff): 34 s on 16 vCPUs (AMD EPYC).", "Our DFT code, DD-RSH-CAM single point (28 atoms, 24 k-points): 81 s on 16 vCPUs (AMD EPYC).", "Our DFT code, DD-RSH-CAM's screened stand-in single point with band energies (28 atoms, 24 k-points, bands at 7 k-points): 3.5 min on 16 vCPUs (AMD EPYC).", "Our DFT code, r²SCAN single point (28 atoms, 24 k-points): 14 s on 4 vCPUs (Intel Xeon 6975P-C).", "Our DFT code, HSE06 single point with band energies (28 atoms, 24 k-points, bands at 7 k-points): 2.5 min on 16 vCPUs (AMD EPYC).", "Our DFT code, r²SCAN single point with band energies (28 atoms, 81 k-points, bands at 4 k-points): 41 s on 4 vCPUs (Intel Xeon Platinum 8259CL).", "Our DFT code, r²SCAN DFPT Γ-point phonons, permittivity and Born charges with their ground state (28 atoms, 48 k-points, further k-points of its own for the field's response): 22 min on 4 vCPUs (Intel Xeon Platinum 8259CL).", "pydefect, finite-size charge corrections, 38 runs: 2 to 8 s each on 4 vCPUs, summing to 2.5 min.", "Its runs, timed or not, include those on the perfect crystal, and the semilocal search for the defect's structures."]}}